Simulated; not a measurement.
{"formula": "Y2MnO4(AsO4)", "space_group": "I-4m2", "property": "magnetocrystalline anisotropy and orbital moments", "method": {"name": "r²SCAN with spin–orbit coupling, in the projected form, by second variation", "program": "dft", "known_error": "Our tests hardly cover such a crystal, and so don't give its error. r²SCAN has no unique form for spins that can tilt. On 60 random magnets with small cells, in the DFT code but with older PAW data and coarser k-meshes, the spin–orbit part in its multicollinear form, which we trust less, differed from the projected form's by a median of 21%, and had the other sign for 6. In the projected form, second variation came within 10% of self-consistent runs for 56 of the 58 of those that had both."}, "notes": ["These values belong to the calculated collinear order, which may well not be the real one, and another order would have others.", "In the calculated order, spins are opposed in half of the Mn–Mn pairs at 5.91 Å and in all at 6.26 Å. The real crystal's pattern can be another.", "The anisotropy is for 0 K, and includes the dipolar energy. We haven't tested the orbital moments against measurements.", "An element's sites are numbered as they come in the structure.", "The remaining notes are on the crystal's structure and ground state.", "In our tests on oxides, the gap in r²SCAN with a U missed measured ones by 0.5 eV on average, and was about as often too wide as too narrow.", "r²SCAN+U can choose the wrong magnetic order, or give one to a crystal that really has none."], "caution": "Some of these results are doubtful; see the notes after them.", "structure": {"cell": {"a": 7.086, "c": 6.256}, "sites": [["Y", "2a", 0, 0, 0], ["Y", "2c", 0, 0.5, 0.25], ["Mn", "2b", 0, 0, 0.5], ["As", "2d", 0, 0.5, 0.75], ["O", "8i", 0.1812, 0, 0.6748], ["O", "8i", 0.3189, 0, 0.0749]], "relaxed_in": "r²SCAN+U (U = 1.7 eV on Mn)", "starting_structure": "a calculated one, made by putting other elements into a structure from the Materials Project or the Crystallography Open Database and relaxing it with the learned potential PET-OMat"}, "values": {"anisotropy_constant_MJ_per_m3": 0.047, "anisotropy_energy_meV_per_magnetic_atom": 0.046, "easy_axis": "[0.06 0 1]", "hard_axis": "[1 0 −0.08]", "direction_is_clear_of_the_known_error": false, "orbital_moments_μB": {"spins along [0.06 0 1]": {"Mn": -0.027}, "spins along b": {"Mn": -0.02}}}, "ground_state": {"method": "r²SCAN+U", "program": "dft", "energy_above_hull_meV_per_atom": 67, "magnetic_order": "antiferromagnetic"}, "notes_on_the_results": {"notes": ["These values may be far off, even in sign, since it is an insulator whose Mn has 2 of one spin's d orbitals, and none of the other's, over 80% full.", "Spin–orbit coupling is added to the collinear state by second variation. In r²SCAN the spin moments within atomic spheres are Mn ±1.44, O1 ±0.05 μB. This calculation leaves out the U, so its moments and gap differ from the ground state's. Without spin–orbit coupling, and on a rough k-mesh, the gap is about 1.7 eV.", "The easiest direction comes out as [0.06 0 1]. Spins along b cost 0.046 meV per magnetic atom more, and along [1 0 −0.08], the hardest, 0.049. The barrier between the first two is K = 0.047 MJ/m³. K is less than semilocal functionals usually miss by in an insulator, so which direction is easier isn't settled. The order has less symmetry than the crystal, and this is for the domain whose spins are reversed by the shortest step along [1 1 −1] and kept by that along [111].", "In meV per magnetic atom, the energy along b less that along [0.06 0 1] is made of +0.046 from spin–orbit coupling in second variation and +0.001 from the dipolar fields between the atoms (without a sample's shape). Half the change in each element's spin–orbit energy is Y +0.001, Mn +0.044, As +0.000, O +0.000. That splits what two elements cause together equally between them, and would add up to the first part if second order were exact.", "Orbital moments are means over a site's atoms, projected on orthogonalised (Löwdin) atomic orbitals, in second variation, and positive where parallel to the atom's spin.", "The dipolar part is summed over the spin density of the run without spin–orbit coupling. It leaves out each atom's field on itself, taking an atom to be all the points that lie nearest to it. With touching spheres as the atoms, it would be −0.005 meV per magnetic atom, in place of +0.001.", "In its projected form, r²SCAN sees the spin density only along the direction that is being tested, so a tilt of the spins away from that direction has no exchange field.", "The finest k-mesh has 240 points, with a smearing of 0.05 eV. The directions are compared by their free energies at that smearing. The PAW data and the cutoff, of 594 eV, are the defaults of the DFT code."]}, "run_times": {"this_property": ["r²SCAN single point (24 atoms, 30 k-points, spin-polarised): 3.9 min on 4 vCPUs (Intel Xeon).", "NumPy and SciPy, dipolar sum over the spin density: 1.7 min on 4 vCPUs (Intel Xeon).", "r²SCAN single point with force-theorem magnetic anisotropy, continued from the converged state, 2 runs (24 atoms, 30 k-points, spin-polarised): 4.5 min and 22 min (240-point k-mesh for the non-self-consistent bands) on 4 vCPUs (Intel Xeon).", "Together these used 2.1 vCPU-hours."]}}